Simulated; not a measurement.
{"material": "amorphous SiO₂/largely crystalline HfO₂ with an oxide layer of 50% Nb and 50% Tm", "family": "dipole layers between amorphous silica and largely crystalline hafnia", "design": {"dopant": "Tm", "codopant": "Nb", "share": 50}, "added_cations_1e14_per_cm2": {"Nb": 3.63, "Tm": 3.63}, "method": "Learned potentials made this structure. NEP89 quenched the two films, and PET-MAD relaxed them, and then, with every mass set to 25 u, melted the middle of the stack at 5000 K, held it at 3200 K for 4.5 ps, cooled it to 1400 K in 9 ps and then to 100 K, and relaxed it. r²SCAN in our DFT code at 500 eV (PAW, Γ point, dipole correction) then relaxed it for up to 12 steps, towards 0.12 eV/Å. Atoms tagged 0 stayed where the potentials put them, and those tagged 2 moved as one body. The undoped stacks' and crystalline oxides' values were calculated beforehand in our DFT code, with the same PAW files. A threshold shift is the vacuum step of a blank, which is the same stack with a layer of HfO₂, less this stack's. The learned potential is poor for open 4f shells, so it melted Lu in place of Tm, and only the DFT relaxation tells the two apart. There Tm is trivalent, with its 4f electrons held in the core, so their levels are left out of the gap.", "check_against_measurements": "This method missed its check: for six elements, differences between mean shifts were 0.32 V off, where 0.25 was allowed and predicting no change gives 0.44. That supports a large change's direction, and not its size. The other quantities are unchecked. No measured shift was compared for Nb. No measured shift was compared for Tm.", "limits": "There is no silicon channel, gate metal or fixed charge, and the layer was put at the interface by hand. The potentials have no explicit long-range electrostatics. PET-MAD's energies favour large dipoles more than r²SCAN's do, so it probably exaggerates differences between layers. The slab's free faces can set its gap. The melt's height is fixed by an assumed volume for each oxide, which the added thickness mostly repeats.", "note": "This is one small glass. Its step scatters from glass to glass by 0.6 to 1.2 V, depending on the layer, so only the mean of many is a prediction. A state's shares are as our DFT code divides it among the atoms, and another division would give other shares.", "caution": "Some of these results are doubtful; see the notes after them.", "zero_of_the_shifts": "The blank only adds HfO₂ to HfO₂, which should shift nothing, yet its vacuum step lies 0.26 ± 0.05 V from that of the stack with no layer, for an unknown cause. So the zero of these shifts is unsure by about that much, and those from the blank were mostly more negative than the measured ones. This layer's mean shift is negative from the blank and positive from the stack with no layer, so the calculation doesn't show which way it moves a threshold.", "threshold_shift_of_all_cells_V": {"mean": -0.153, "standard_error": 0.073, "cells": 128, "mean_from_the_stack_with_no_layer": 0.112}, "r2SCAN": {"vacuum_step_hafnia_less_silica_eV": -1.815, "slab_gap_eV": 3.262, "highest_filled_state_shares": {"O": 0.95, "Si": 0.03, "Hf": 0.0, "Nb": 0.0, "Tm": 0.01}, "lowest_empty_state_shares": {"O": 0.34, "Si": 0.0, "Hf": 0.06, "Nb": 0.59, "Tm": 0.01}, "threshold_shift_V": 0.226, "largest_force_left_eV_per_angstrom": 0.065, "dopants": {"Nb": {"effective_coordination_number": 4.76, "oxygen_bond_angstrom": 1.919, "share_of_its_oxygens_on_Si": 0.22, "share_of_its_oxygens_on_Hf": 0.44}, "Tm": {"effective_coordination_number": 4.99, "oxygen_bond_angstrom": 2.179, "share_of_its_oxygens_on_Si": 0.47, "share_of_its_oxygens_on_Hf": 0.47}}, "Si_O_Si_bridges": 42, "oxygens_on_one_Si": 12, "O_O_bonds": 0}, "structure_from_the_learned_potentials": {"cell_angstrom": [10.5, 10.5, 29.0], "elements": "O Si O O Si O O O O O O O Si Si O O Si Si O O Si O O O O O O Si Si O Si Si O Si Si Si O Si O O O Si Si O O O O O Si Si O O Si Si O O O O O O Si O O O O Si O O O O Si O O O O Hf O O Hf O O O O O O O Hf O O O O O O Hf O O O O Hf O O O Hf Hf O O Hf Hf O O O O O O O O Hf O Hf O Hf Hf O Hf O Hf O Hf O Hf Hf O Hf O O Hf O Hf Hf O O Hf O Hf Nb O O O O O O O O O O Tm Tm Nb O O O Nb O O Tm O Tm Nb", "tags": "111010100010011100000100100111111011000101011111000100100001010010110010122222112211112221212122112212111122211111121222122221212111212122211211111111111111111111111111", "positions_angstrom": [[4.924, 4.003, 10.179], [1.648, 5.132, 11.583], [0.068, 0.541, 10.241], [10.174, 3.996, 5.202], [4.788, 0.528, 11.194], [6.128, 1.006, 5.68], [5.743, 1.374, 10.229], [4.032, 7.667, 8.304], [0.287, 7.834, 7.518], [8.171, 8.088, 7.868], [6.465, 8.084, 12.613], [9.475, 1.37, 5.594], [5.433, 10.312, 6.575], [3.429, 3.893, 9.482], [9.824, 8.258, 9.809], [0.282, 8.496, 12.182], [9.619, 8.668, 8.268], [2.504, 10.096, 6.836], [2.319, 4.42, 5.581], [2.261, 8.677, 6.034], [0.765, 8.012, 5.974], [6.83, 7.199, 9.87], [1.303, 0.606, 6.463], [10.314, 9.224, 5.363], [6.2, 5.711, 11.828], [5.412, 8.695, 6.257], [7.575, 3.194, 5.504], [3.568, 5.052, 13.894], [1.887, 8.713, 12.04], [6.662, 3.208, 12.082], [7.002, 7.079, 11.469], [9.059, 0.818, 10.653], [9.95, 4.008, 9.806], [4.936, 7.294, 6.999], [5.504, 4.252, 11.657], [9.858, 3.636, 11.347], [6.409, 2.52, 7.807], [6.594, 1.3, 8.868], [6.242, 6.45, 7.447], [2.662, 2.509, 9.568], [8.523, 5.543, 8.426], [10.024, 7.481, 11.205], [10.264, 0.127, 6.247], [8.123, 1.232, 9.378], [2.672, 5.07, 10.364], [2.156, 10.269, 12.361], [4.307, 6.433, 14.328], [7.963, 8.642, 14.749], [9.132, 2.937, 5.911], [0.816, 5.0, 5.834], [6.099, 10.469, 8.057], [2.371, 8.226, 10.522], [6.217, 2.586, 6.181], [9.75, 4.507, 8.3], [3.217, 4.355, 15.309], [9.269, 3.171, 7.515], [0.504, 5.069, 7.433], [4.152, 6.164, 6.123], [0.719, 6.55, 5.27], [4.379, 9.72, 10.292], [3.755, 4.588, 6.354], [7.025, 4.924, 14.377], [2.544, 9.824, 8.428], [3.454, 4.271, 7.917], [0.468, 6.145, 11.164], [7.463, 6.754, 8.439], [5.293, 0.044, 12.696], [8.288, 10.282, 11.596], [3.888, 0.28, 6.434], [4.923, 3.544, 5.855], [3.382, 8.794, 9.373], [9.679, 10.195, 7.71], [3.989, 0.662, 20.205], [2.843, 2.308, 21.778], [0.118, 2.3, 21.972], [4.248, 7.549, 22.268], [2.876, 0.551, 23.729], [8.127, 0.552, 23.729], [5.094, 0.634, 17.498], [4.537, 5.665, 18.258], [0.111, 5.796, 21.977], [8.121, 4.05, 23.743], [1.497, 0.559, 19.482], [6.879, 4.233, 19.504], [3.025, 9.639, 15.029], [2.043, 1.925, 14.26], [9.494, 4.046, 22.268], [2.871, 4.048, 23.738], [0.437, 0.545, 23.787], [6.437, 3.107, 16.692], [2.835, 5.794, 21.781], [8.782, 0.496, 20.037], [8.085, 5.794, 21.782], [2.857, 5.756, 19.56], [8.094, 2.31, 21.782], [0.118, 9.294, 21.969], [1.243, 2.739, 17.45], [3.826, 2.385, 17.949], [1.585, 2.299, 23.36], [8.124, 7.547, 23.733], [1.52, 5.582, 18.05], [5.683, 7.554, 23.798], [5.121, 7.754, 18.152], [2.673, 9.483, 19.7], [1.574, 7.881, 19.279], [4.068, 3.981, 20.086], [4.247, 4.051, 22.267], [6.836, 2.302, 23.365], [5.364, 9.299, 21.976], [6.805, 7.302, 19.406], [8.98, 2.743, 17.947], [1.54, 3.939, 19.932], [9.29, 7.543, 20.174], [3.947, 9.588, 18.091], [9.13, 4.533, 12.456], [0.433, 7.548, 23.793], [3.476, 0.652, 13.808], [5.687, 0.55, 23.79], [9.499, 7.545, 22.265], [5.68, 4.05, 23.796], [7.982, 2.332, 19.676], [4.253, 0.552, 22.264], [2.872, 7.547, 23.735], [6.831, 5.8, 23.368], [5.368, 2.303, 21.975], [5.329, 3.807, 18.372], [5.361, 5.802, 21.982], [0.173, 4.08, 18.461], [2.842, 9.298, 21.779], [2.614, 2.183, 19.675], [2.611, 2.648, 16.007], [3.79, 7.518, 16.639], [1.584, 9.295, 23.36], [9.334, 3.999, 20.158], [8.094, 9.298, 21.78], [8.05, 9.101, 19.629], [0.43, 4.046, 23.794], [9.504, 0.547, 22.262], [6.834, 9.299, 23.362], [4.02, 7.557, 20.03], [6.265, 1.765, 18.834], [1.58, 5.794, 23.364], [8.978, 8.755, 17.827], [8.143, 5.842, 19.674], [7.866, 3.569, 13.541], [8.598, 6.998, 11.749], [2.623, 7.858, 13.156], [2.19, 5.345, 13.079], [1.083, 7.59, 15.827], [4.423, 4.147, 12.87], [9.233, 2.183, 11.65], [9.371, 5.686, 18.09], [6.503, 7.563, 16.582], [6.136, 10.35, 15.946], [0.962, 3.595, 11.728], [0.244, 7.361, 17.771], [1.669, 1.552, 11.084], [7.628, 9.256, 16.473], [4.143, 1.374, 15.69], [9.123, 3.426, 15.202], [8.602, 0.488, 16.368], [8.1, 2.305, 16.235], [3.708, 1.565, 11.829], [6.506, 9.591, 18.336], [6.382, 6.925, 14.496], [7.472, 1.792, 14.254], [7.269, 10.187, 13.33], [2.756, 7.829, 15.13]]}, "structure_after_r2SCAN": {"cell_angstrom": [10.5, 10.5, 29.0], "elements": "O Si O O Si O O O O O O O Si Si O O Si Si O O Si O O O O O O Si Si O Si Si O Si Si Si O Si O O O Si Si O O O O O Si Si O O Si Si O O O O O O Si O O O O Si O O O O Si O O O O Hf O O Hf O O O O O O O Hf O O O O O O Hf O O O O Hf O O O Hf Hf O O Hf Hf O O O O O O O O Hf O Hf O Hf Hf O Hf O Hf O Hf O Hf Hf O Hf O O Hf O Hf Hf O O Hf O Hf Nb O O O O O O O O O O Tm Tm Nb O O O Nb O O Tm O Tm Nb", "tags": "111010100010011100000100100111111011000101011111000100100001010010110010122222112211112221212122112212111122211111121222122221212111212122211211111111111111111111111111", "positions_angstrom": [[5.045, 3.978, 10.075], [1.733, 5.025, 11.608], [0.069, 0.459, 10.194], [10.174, 3.996, 5.202], [4.844, 0.417, 11.164], [6.128, 1.006, 5.68], [5.723, 1.34, 10.209], [4.032, 7.667, 8.304], [0.287, 7.834, 7.518], [8.171, 8.088, 7.868], [6.499, 7.94, 12.58], [9.475, 1.37, 5.594], [5.433, 10.312, 6.575], [3.51, 3.859, 9.468], [9.848, 8.174, 9.795], [0.303, 8.364, 12.19], [9.619, 8.668, 8.268], [2.504, 10.096, 6.836], [2.319, 4.42, 5.581], [2.261, 8.677, 6.034], [0.765, 8.012, 5.974], [6.798, 7.157, 9.861], [1.303, 0.606, 6.463], [10.314, 9.224, 5.363], [6.315, 5.57, 11.848], [5.412, 8.695, 6.257], [7.575, 3.194, 5.504], [3.708, 4.764, 13.816], [1.909, 8.558, 12.001], [6.795, 3.066, 11.936], [7.043, 6.965, 11.428], [9.072, 0.765, 10.625], [9.96, 4.0, 9.801], [4.936, 7.294, 6.999], [5.628, 4.115, 11.566], [9.936, 3.581, 11.33], [6.409, 2.52, 7.807], [6.594, 1.3, 8.868], [6.242, 6.45, 7.447], [2.775, 2.461, 9.583], [8.523, 5.543, 8.426], [10.071, 7.368, 11.173], [10.264, 0.127, 6.247], [8.121, 1.242, 9.386], [2.784, 5.006, 10.412], [2.17, 10.104, 12.346], [4.45, 6.166, 14.149], [8.249, 8.216, 14.549], [9.132, 2.937, 5.911], [0.816, 5.0, 5.834], [6.099, 10.469, 8.057], [2.34, 8.158, 10.455], [6.217, 2.586, 6.181], [9.75, 4.507, 8.3], [3.508, 4.036, 15.238], [9.269, 3.171, 7.515], [0.504, 5.069, 7.433], [4.152, 6.164, 6.123], [0.719, 6.55, 5.27], [4.398, 9.629, 10.27], [3.755, 4.588, 6.354], [7.061, 4.525, 14.353], [2.544, 9.824, 8.428], [3.454, 4.271, 7.917], [0.553, 6.046, 11.196], [7.463, 6.754, 8.439], [5.397, -0.106, 12.627], [8.309, 10.212, 11.546], [3.888, 0.28, 6.434], [4.923, 3.544, 5.855], [3.367, 8.76, 9.349], [9.679, 10.195, 7.71], [4.332, 0.206, 20.008], [3.215, 1.86, 21.573], [0.49, 1.852, 21.768], [4.62, 7.102, 22.063], [3.248, 0.104, 23.524], [8.499, 0.104, 23.525], [5.482, 0.239, 17.299], [4.873, 5.246, 18.077], [0.483, 5.349, 21.772], [8.493, 3.603, 23.539], [1.857, 0.054, 19.324], [7.253, 3.793, 19.318], [3.186, 9.326, 14.978], [2.211, 1.648, 14.313], [9.866, 3.599, 22.064], [3.244, 3.601, 23.534], [0.809, 0.097, 23.583], [6.746, 2.595, 16.576], [3.207, 5.346, 21.576], [9.166, 0.052, 19.836], [8.457, 5.347, 21.578], [3.172, 5.373, 19.357], [8.466, 1.863, 21.578], [0.49, 8.847, 21.764], [1.661, 2.21, 17.494], [4.206, 1.942, 17.814], [1.957, 1.852, 23.156], [8.496, 7.1, 23.529], [1.855, 5.099, 17.832], [6.055, 7.107, 23.593], [5.468, 7.34, 17.941], [3.082, 9.032, 19.509], [2.046, 7.295, 19.172], [4.434, 3.522, 19.908], [4.62, 3.603, 22.063], [7.208, 1.855, 23.16], [5.736, 8.851, 21.772], [7.187, 6.886, 19.196], [9.352, 2.281, 17.75], [1.898, 3.541, 19.794], [9.687, 7.102, 19.94], [4.341, 9.193, 17.895], [9.224, 4.433, 12.479], [0.805, 7.1, 23.588], [3.58, 0.354, 13.739], [6.059, 0.103, 23.586], [9.871, 7.098, 22.06], [6.052, 3.603, 23.592], [8.349, 1.876, 19.474], [4.625, 0.105, 22.06], [3.244, 7.1, 23.531], [7.203, 5.352, 23.164], [5.741, 1.856, 21.771], [5.663, 3.392, 18.251], [5.733, 5.355, 21.777], [0.52, 3.629, 18.324], [3.214, 8.85, 21.575], [2.924, 1.734, 19.475], [2.965, 2.313, 15.971], [4.092, 7.153, 16.461], [1.956, 8.847, 23.156], [9.7, 3.556, 19.97], [8.466, 8.85, 21.576], [8.419, 8.666, 19.415], [0.802, 3.599, 23.59], [9.876, 0.099, 22.058], [7.206, 8.852, 23.158], [4.457, 7.152, 19.848], [6.624, 1.302, 18.712], [1.952, 5.347, 23.16], [9.353, 8.352, 17.62], [8.482, 5.406, 19.482], [7.982, 3.288, 13.425], [8.638, 6.857, 11.676], [2.71, 7.641, 13.022], [2.267, 5.101, 13.132], [1.329, 7.219, 15.733], [4.512, 3.912, 12.722], [9.312, 2.117, 11.634], [9.698, 5.224, 17.905], [6.86, 7.134, 16.419], [6.463, 9.908, 15.7], [1.04, 3.488, 11.665], [0.57, 6.899, 17.696], [1.729, 1.422, 11.023], [8.002, 8.835, 16.267], [4.451, 1.026, 15.53], [9.352, 3.116, 15.031], [8.936, 0.07, 16.074], [8.426, 1.905, 16.036], [3.736, 1.39, 11.835], [6.897, 9.19, 18.112], [6.558, 6.578, 14.348], [7.645, 1.512, 14.121], [7.349, 9.909, 13.318], [2.967, 7.514, 14.997]]}, "notes_on_the_results": {"known_limit": "Where our DFT code holds a lanthanide's 4f shell in the core, it uses pslibrary's PAW files with an added f projector. That projector was set by agreement with VASP, so a repeat in VASP isn't wholly independent. "}, "run_times": ["melt and quench of 2 cells with the learned potential PET-MAD, 64 runs (168 atoms): 2,195 to 6,364 s each on 4 vCPUs (AMD EPYC, Intel Xeon).", "r²SCAN relaxation in our DFT code, 128 runs (168 atoms): 156 to 834 s each on 16 vCPUs (AMD EPYC, Intel Xeon).", "HSE06 single point in our DFT code, 4 runs (168 atoms): 662 to 961 s each on 16 vCPUs (AMD EPYC)."]}